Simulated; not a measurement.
{"material": "amorphous SiO₂/largely crystalline HfO₂ with an oxide layer of 75% Ti and 25% Eu", "family": "dipole layers between amorphous silica and largely crystalline hafnia", "design": {"dopant": "Eu", "codopant": "Ti", "share": 75}, "added_cations_1e14_per_cm2": {"Eu": 1.81, "Ti": 5.44}, "method": "Learned potentials made this structure. NEP89 quenched the two films, and PET-MAD relaxed them, and then, with every mass set to 25 u, melted the middle of the stack at 5000 K, held it at 3200 K for 4.5 ps, cooled it to 1400 K in 9 ps and then to 100 K, and relaxed it. r²SCAN in VASP at 420 eV (PAW, Γ point, dipole correction) then relaxed it for up to 12 steps, towards 0.12 eV/Å. Atoms tagged 0 stayed where the potentials put them, and those tagged 2 moved as one body. A threshold shift is the vacuum step of a blank, which is the same stack with a layer of HfO₂, less this stack's. The learned potential is poor for open 4f shells, so it melted Y in place of Eu, and only the DFT relaxation tells the two apart. There Eu is trivalent, with its 4f electrons held in the core, so their levels are left out of the gap. Our DFT code has no PAW file of Eu, Gd or Yb with 4f in the core, so VASP calculated these cells. The undoped ones are our DFT code's.", "check_against_measurements": "This method missed its check: for six elements, differences between mean shifts were 0.32 V off, where 0.25 was allowed and predicting no change gives 0.44. That supports a large change's direction, and not its size. The other quantities are unchecked. No measured shift was compared for Eu. Measured with Ti alone, in other stacks: about +0.25 V for 1 nm of its oxide (Maeng et al., Applied Physics Letters 96, 082905, 2010).", "limits": "There is no silicon channel, gate metal or fixed charge, and the layer was put at the interface by hand. The potentials have no explicit long-range electrostatics. PET-MAD's energies favour large dipoles more than r²SCAN's do, so it probably exaggerates differences between layers. The slab's free faces can set its gap. The melt's height is fixed by an assumed volume for each oxide, which the added thickness mostly repeats.", "note": "This is one small glass. Its step scatters from glass to glass by 0.6 to 1.2 V, depending on the layer, so only the mean of many is a prediction. A state's shares are of its weight inside VASP's PAW spheres, and another division would give other shares.", "zero_of_the_shifts": "The blank only adds HfO₂ to HfO₂, which should shift nothing, yet its vacuum step lies 0.26 ± 0.05 V from that of the stack with no layer, for an unknown cause. So the zero of these shifts is unsure by about that much, and those from the blank were mostly more negative than the measured ones. This layer's mean shift is negative from the blank and positive from the stack with no layer, so the calculation doesn't show which way it moves a threshold.", "threshold_shift_of_all_cells_V": {"mean": -0.197, "standard_error": 0.057, "cells": 125, "mean_from_the_stack_with_no_layer": 0.061}, "r2SCAN": {"vacuum_step_hafnia_less_silica_eV": -1.349, "slab_gap_eV": 3.365, "highest_filled_state_shares": {"O": 0.95, "Si": 0.0, "Hf": 0.05, "Ti": 0.0, "Eu": 0.01}, "lowest_empty_state_shares": {"O": 0.09, "Si": 0.0, "Hf": 0.04, "Ti": 0.86, "Eu": 0.01}, "threshold_shift_V": -0.509, "largest_force_left_eV_per_angstrom": 0.477, "dopants": {"Eu": {"effective_coordination_number": 6.2, "oxygen_bond_angstrom": 2.333, "share_of_its_oxygens_on_Si": 0.15, "share_of_its_oxygens_on_Hf": 0.85}, "Ti": {"effective_coordination_number": 4.58, "oxygen_bond_angstrom": 1.901, "share_of_its_oxygens_on_Si": 0.33, "share_of_its_oxygens_on_Hf": 0.67}}, "Si_O_Si_bridges": 43, "oxygens_on_one_Si": 10, "O_O_bonds": 0}, "structure_from_the_learned_potentials": {"cell_angstrom": [10.5, 10.5, 29.0], "elements": "O O Si O Si O O O O O Si Si O O O O O O O Si O O Si O O O O O Si O O O O Si O Si O Si O O Si O O O Si O O O Si O Si Si Si Si Si O O O O O O O O O Si Si Si Si O Si O Si Hf O O O Hf Hf O O O O O O Hf Hf O O O O O O O O O O O O O O O Hf Hf O O Hf Hf O O Hf Hf O O O Hf O O Hf Hf Hf O Hf O O O O O Hf O O Hf Hf O Hf O O O O Hf Hf O O Hf Hf O O Ti O O O Eu O Eu O O Ti O Ti Ti Ti Ti O O O O O O", "tags": "00010011011110000011101100110101000001010110010010111111110011111000000011221221212122212111122122222211211112222122112211212112221121111212111211111111111111111111111", "positions_angstrom": [[3.497, 2.172, 6.269], [4.709, 10.22, 8.596], [0.591, 2.062, 8.631], [7.419, 2.545, 9.387], [2.102, 1.363, 6.279], [1.678, 7.81, 5.171], [0.742, 2.182, 10.208], [3.781, 0.438, 11.034], [9.574, 1.588, 8.287], [8.759, 0.321, 10.358], [6.05, 3.374, 9.194], [10.348, 5.737, 12.103], [5.469, 3.617, 10.667], [1.025, 2.388, 5.614], [9.637, 4.157, 6.362], [4.038, 8.484, 5.823], [7.383, 0.137, 8.238], [5.687, 0.768, 6.429], [4.56, 8.516, 10.568], [4.288, 3.588, 11.762], [9.911, 6.28, 10.578], [10.448, 8.305, 8.904], [4.872, 10.035, 10.236], [7.72, 6.057, 15.671], [1.365, 6.654, 7.552], [8.922, 6.267, 7.983], [8.072, 8.139, 9.819], [2.281, 7.604, 9.814], [2.509, 8.99, 5.929], [8.614, 9.055, 12.147], [2.26, 10.498, 5.404], [6.224, 6.557, 12.894], [4.19, 7.248, 8.2], [8.236, 1.189, 9.106], [9.948, 6.637, 5.637], [6.011, 10.142, 7.57], [7.526, 5.428, 5.942], [3.873, 7.303, 9.801], [5.747, 3.474, 6.344], [3.622, 7.175, 13.113], [4.978, 2.168, 6.884], [8.983, 5.863, 13.015], [0.786, 3.69, 16.3], [4.911, 2.234, 8.527], [9.001, 5.64, 6.491], [6.404, 10.117, 10.798], [5.216, 6.1, 6.304], [1.629, 1.094, 7.828], [1.385, 2.98, 11.446], [0.963, 3.523, 7.991], [4.707, 6.254, 12.411], [9.323, 7.176, 9.323], [7.964, 1.466, 15.049], [3.267, 0.996, 12.477], [8.691, 9.398, 13.716], [4.396, 6.117, 10.768], [2.84, 3.607, 11.04], [1.805, 1.721, 12.433], [6.573, 4.87, 8.397], [2.074, 9.091, 7.482], [7.875, 0.726, 16.494], [4.491, 4.71, 12.864], [9.511, 2.479, 17.882], [3.545, 0.108, 13.775], [7.928, 9.48, 10.754], [6.244, 4.941, 6.79], [4.938, 7.596, 6.832], [1.471, 7.997, 8.477], [6.199, 8.6, 7.104], [1.042, 6.544, 5.953], [1.518, 5.007, 5.669], [0.704, 3.779, 6.389], [9.76, 8.983, 19.728], [2.94, 10.312, 18.006], [6.298, 6.523, 22.013], [9.798, 4.0, 21.824], [2.834, 3.728, 16.234], [8.048, 5.408, 22.306], [8.044, 9.287, 23.759], [7.952, 7.823, 19.597], [6.298, 3.999, 21.822], [8.117, 2.504, 19.906], [2.798, 6.523, 22.015], [9.548, 10.442, 18.393], [4.547, 5.409, 22.305], [1.046, 0.16, 22.291], [8.051, 6.848, 23.826], [4.507, 10.437, 20.117], [9.797, 1.28, 22.005], [2.896, 7.572, 18.154], [9.891, 8.578, 14.424], [4.547, 2.666, 19.917], [6.378, 2.323, 18.204], [4.545, 9.288, 23.763], [4.548, 6.848, 23.829], [1.011, 5.207, 19.953], [6.295, 9.251, 21.81], [4.546, 4.034, 23.774], [9.798, 6.526, 22.004], [4.545, 1.592, 23.82], [9.798, 9.254, 21.808], [6.298, 7.998, 23.396], [4.585, 6.422, 18.552], [4.78, 3.333, 15.719], [2.798, 9.249, 21.809], [7.934, 6.707, 17.748], [9.702, 3.842, 19.692], [7.954, 10.37, 20.204], [8.792, 0.473, 14.036], [1.046, 5.408, 22.304], [9.798, 7.996, 23.391], [1.048, 4.035, 23.776], [1.047, 1.592, 23.822], [4.506, 5.165, 20.15], [2.798, 7.997, 23.396], [2.797, 1.275, 22.004], [6.322, 5.285, 18.238], [4.629, 1.202, 18.471], [9.798, 2.742, 23.403], [6.297, 2.741, 23.402], [8.07, 5.034, 20.222], [6.381, 3.803, 19.675], [8.046, 4.034, 23.778], [2.947, 2.442, 17.995], [2.796, 3.999, 21.82], [6.458, 1.429, 14.45], [7.333, 8.634, 14.274], [4.546, 0.159, 22.29], [1.043, 6.847, 23.826], [6.297, 1.276, 22.007], [2.757, 10.238, 15.772], [2.771, 3.723, 19.678], [8.047, 1.592, 23.824], [2.806, 9.052, 19.669], [1.108, 7.891, 19.879], [9.406, 5.076, 17.909], [2.93, 5.028, 18.007], [1.046, 9.287, 23.762], [1.181, 6.534, 18.324], [8.047, 0.162, 22.29], [1.108, 10.366, 20.106], [8.631, 2.924, 15.19], [6.312, 8.97, 19.747], [2.797, 2.741, 23.4], [4.347, 2.25, 12.751], [0.982, 6.524, 12.945], [4.693, 1.828, 14.845], [0.819, 10.054, 16.393], [5.999, 7.781, 17.758], [2.759, 5.365, 15.094], [6.49, 9.464, 16.235], [0.979, 2.714, 19.766], [0.942, 1.098, 18.254], [2.711, 1.878, 15.361], [4.596, 7.857, 19.986], [10.238, 8.508, 16.257], [8.357, 8.415, 16.669], [9.571, 3.737, 16.546], [7.677, 6.675, 13.991], [7.963, 1.107, 18.571], [2.246, 6.88, 14.322], [0.381, 4.154, 11.942], [2.854, 8.395, 15.256], [0.8, 7.026, 16.21], [4.709, 0.461, 16.259], [6.351, 10.362, 18.305], [9.955, 7.602, 18.162]]}, "structure_after_r2SCAN": {"cell_angstrom": [10.5, 10.5, 29.0], "elements": "O O Si O Si O O O O O Si Si O O O O O O O Si O O Si O O O O O Si O O O O Si O Si O Si O O Si O O O Si O O O Si O Si Si Si Si Si O O O O O O O O O Si Si Si Si O Si O Si Hf O O O Hf Hf O O O O O O Hf Hf O O O O O O O O O O O O O O O Hf Hf O O Hf Hf O O Hf Hf O O O Hf O O Hf Hf Hf O Hf O O O O O Hf O O Hf Hf O Hf O O O O Hf Hf O O Hf Hf O O Ti O O O Eu O Eu O O Ti O Ti Ti Ti Ti O O O O O O", "tags": "00010011011110000011101100110101000001010110010010111111110011111000000011221221212122212111122122222211211112222122112211212112221121111212111211111111111111111111111", "positions_angstrom": [[3.497, 2.172, 6.269], [4.709, 10.22, 8.596], [0.591, 2.062, 8.631], [7.415, 2.543, 9.389], [2.102, 1.363, 6.279], [1.678, 7.81, 5.171], [0.66, 2.226, 10.196], [3.643, 0.406, 10.969], [9.574, 1.588, 8.287], [8.732, 0.31, 10.361], [6.048, 3.372, 9.194], [10.327, 5.805, 12.039], [5.429, 3.582, 10.657], [1.025, 2.388, 5.614], [9.637, 4.157, 6.362], [4.038, 8.484, 5.823], [7.383, 0.137, 8.238], [5.687, 0.768, 6.429], [4.562, 8.52, 10.566], [4.218, 3.57, 11.715], [9.816, 6.327, 10.557], [10.448, 8.305, 8.904], [4.804, 10.048, 10.222], [7.884, 5.549, 15.627], [1.365, 6.654, 7.552], [8.922, 6.267, 7.983], [8.007, 8.188, 9.691], [2.294, 7.592, 9.808], [2.509, 8.99, 5.929], [8.36, 8.972, 12.067], [2.26, 10.498, 5.404], [6.348, 6.359, 12.92], [4.19, 7.248, 8.2], [8.236, 1.189, 9.106], [9.948, 6.637, 5.637], [6.011, 10.142, 7.57], [7.526, 5.428, 5.942], [3.891, 7.291, 9.807], [5.747, 3.474, 6.344], [3.776, 7.164, 13.129], [4.978, 2.168, 6.884], [9.022, 5.804, 13.024], [0.311, 3.784, 16.097], [4.911, 2.234, 8.527], [9.001, 5.64, 6.491], [6.334, 10.208, 10.748], [5.216, 6.1, 6.304], [1.629, 1.094, 7.828], [1.32, 3.042, 11.402], [0.963, 3.523, 7.991], [4.824, 6.188, 12.413], [9.278, 7.216, 9.286], [7.582, 1.406, 14.93], [3.087, 0.979, 12.386], [8.182, 9.281, 13.62], [4.474, 6.121, 10.768], [2.78, 3.646, 10.978], [1.662, 1.762, 12.371], [6.573, 4.87, 8.397], [2.074, 9.091, 7.482], [7.41, 0.69, 16.374], [4.465, 4.665, 12.84], [8.91, 2.653, 17.681], [3.249, 0.089, 13.696], [7.822, 9.497, 10.661], [6.244, 4.941, 6.79], [4.938, 7.596, 6.832], [1.471, 7.997, 8.477], [6.199, 8.6, 7.104], [1.042, 6.544, 5.953], [1.518, 5.007, 5.669], [0.704, 3.779, 6.389], [9.315, 9.113, 19.547], [2.43, 10.354, 17.793], [5.802, 6.589, 21.803], [9.302, 4.066, 21.614], [2.347, 3.758, 16.091], [7.552, 5.473, 22.096], [7.548, 9.352, 23.549], [7.501, 7.899, 19.444], [5.802, 4.064, 21.612], [7.602, 2.583, 19.747], [2.302, 6.588, 21.805], [9.05, 10.501, 18.161], [4.051, 5.474, 22.095], [0.55, 0.226, 22.081], [7.555, 6.914, 23.616], [3.994, 10.486, 19.922], [9.301, 1.345, 21.795], [2.399, 7.603, 18.038], [9.234, 8.213, 14.304], [4.059, 2.721, 19.732], [5.868, 2.357, 18.031], [4.049, 9.353, 23.553], [4.052, 6.913, 23.619], [0.582, 5.259, 19.856], [5.799, 9.316, 21.6], [4.05, 4.1, 23.565], [9.302, 6.591, 21.794], [4.049, 1.658, 23.61], [9.302, 9.319, 21.598], [5.802, 8.063, 23.186], [4.072, 6.488, 18.397], [4.328, 3.381, 15.672], [2.302, 9.314, 21.599], [7.505, 6.647, 17.815], [9.21, 3.879, 19.496], [7.477, 10.435, 20.007], [8.419, 0.323, 14.007], [0.55, 5.474, 22.094], [9.302, 8.061, 23.181], [0.552, 4.1, 23.566], [0.551, 1.657, 23.612], [4.014, 5.216, 19.958], [2.302, 8.062, 23.186], [2.3, 1.34, 21.794], [5.838, 5.305, 18.047], [4.135, 1.244, 18.296], [9.301, 2.807, 23.194], [5.801, 2.806, 23.192], [7.575, 5.149, 19.964], [5.881, 3.829, 19.486], [7.55, 4.099, 23.568], [2.476, 2.503, 17.819], [2.3, 4.064, 21.61], [6.076, 1.437, 14.339], [6.792, 8.61, 14.097], [4.05, 0.224, 22.08], [0.546, 6.912, 23.616], [5.801, 1.341, 21.798], [2.325, 10.272, 15.626], [2.282, 3.78, 19.5], [7.551, 1.657, 23.614], [2.3, 9.099, 19.483], [0.616, 7.949, 19.749], [9.158, 5.197, 17.872], [2.407, 5.068, 17.84], [0.55, 9.352, 23.552], [0.667, 6.556, 18.238], [7.551, 0.227, 22.08], [0.594, 10.435, 19.883], [8.317, 2.832, 14.998], [5.816, 9.012, 19.563], [2.301, 2.806, 23.19], [4.162, 2.221, 12.677], [0.96, 6.69, 12.782], [4.322, 1.881, 14.782], [0.362, 9.955, 16.076], [5.523, 7.782, 17.683], [2.505, 5.399, 14.956], [5.949, 9.381, 16.048], [0.475, 2.795, 19.513], [0.402, 1.211, 17.944], [2.271, 1.904, 15.216], [4.099, 7.914, 19.83], [9.78, 8.4, 16.148], [7.786, 8.101, 16.455], [9.06, 3.936, 16.273], [7.781, 6.578, 14.079], [7.445, 1.168, 18.372], [2.253, 6.941, 14.137], [0.375, 4.245, 11.904], [2.668, 8.418, 15.207], [0.403, 7.022, 16.132], [4.252, 0.531, 16.165], [5.844, 10.4, 18.146], [9.515, 7.741, 18.011]]}, "run_times": ["melt and quench of 2 cells with the learned potential PET-MAD, 64 runs (167 atoms): 2,162 to 5,588 s each on 4 vCPUs (AMD EPYC, Intel Xeon).", "r²SCAN relaxation in VASP, 128 runs (167 atoms): 905 to 18,581 s each on 16 vCPUs (AMD EPYC, Intel Xeon).", "HSE06 single point in VASP, 4 runs (167 atoms): 1,545 to 2,309 s each on 16 vCPUs (AMD EPYC)."]}